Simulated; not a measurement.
{"formula": "FeGe", "space_group": "P6/mmm", "property": "relaxed structure and ground state", "method": {"name": "vdW-DF2", "program": "VASP 6.6.1", "in_general": "The crystal is relaxed with density functional theory in VASP, a plane-wave PAW code, using vdW-DF2, a nonlocal van der Waals functional, with spin. DFT starts from a learned potential's guess (PET-MAD or PET-OMat) where that lies near the starting structure, and from the starting structure too where the guess goes far. A few collinear magnetic orders are tried wherever a moment survives, and the relaxation keeps the starting symmetry unless such an order lowers it. All this is at 0 K, for perfectly ordered crystals, without zero-point energy, spin–orbit coupling or a Hubbard U. VASP gives the energies, forces and stresses, and our own optimiser moves the atoms and the cell, with the stress corrected for the finite cutoff.", "caveats": ["This functional's exchange is a GGA's, which makes a magnetic insulator's gap far too narrow, or closes it. In our test rev-vdW-DF2 gave NiCl₂ 1.0 eV, where HSE06 gave 4.2."]}, "notes": ["This functional's exchange is a GGA's, which makes a magnetic insulator's gap far too narrow, or closes it. In our test rev-vdW-DF2 gave NiCl₂ 1.0 eV, where HSE06 gave 4.2."], "values": {"volume_Å3_per_atom": 15.78, "density_g_per_cm3": 6.76, "formation_energy_eV_per_atom": 0.072, "band_gap_eV": 0.0, "magnetic_order": "antiferromagnetic", "net_spin_moment_μB_per_formula_unit": 0.0, "largest_atomic_spin_moment_μB": 1.65}, "structure": {"cell": {"a": 5.097, "c": 4.208}, "sites": [["Fe", "3f", 0.5, 0, 0], ["Ge", "1a", 0, 0, 0], ["Ge", "2d", "1/3", "2/3", 0.5]], "relaxed_in": "vdW-DF2", "starting_structure": "a calculated one from the Materials Project", "before_relaxation": {"space_group": "P6/mmm", "cell": {"a": 4.998, "c": 4.116}, "sites": [["Fe", "3f", 0.5, 0, 0], ["Ge", "1a", 0, 0, 0], ["Ge", "2d", "1/3", "2/3", 0.5]]}}, "notes_on_the_results": {"notes": ["Relaxed FeGe: space group P6/mmm, 6 atoms in the primitive cell, 15.78 Å³ per atom, 6.76 g/cm³", "Neighbours: Fe has 4 Fe at 2.55 Å and 6 Ge (2 at 2.55 and 4 at 2.57 Å). Ge1 has 6 Fe at 2.55 Å. Ge2 has 6 Fe at 2.57 Å and 3 Ge at 2.94 Å.", "Formation energy: 0.072 eV per atom, from ferromagnetic bcc Fe (space group Im-3m) and Ge (space group Fd-3m).", "Magnetism: antiferromagnetic, with no net moment. Spins are parallel out to 2.55 Å, and opposed in all of the Fe–Fe pairs at 4.21 Å and in none at 4.41 Å. The spins form alternating (001) layers, 4.2 Å apart. The moments within atomic spheres, whose radii are about 0.4 of each atom's shortest bond and so grow with it, are Fe ±1.65, Ge1 ±0.10 μB.", "This is the lowest state found from 14 collinear starts. On the structure relaxed from parallel spins, rougher runs with fewer k-points give the states these energies in meV per Fe, by the share of Fe–Fe pairs that are opposed: this order (none at 2.55 Å, all at 4.19 Å and none at 4.42 Å), −11.5; parallel, 0; 1/3 at 2.55 Å, all at 4.19 Å and 2/3 at 4.42 Å, +61; 1/3 at 2.55 Å, none at 4.19 Å and 2/3 at 4.42 Å, +71. With each relaxed and with the full k-points, this state lies 11.7 meV per Fe below parallel spins. The list leaves out further states, from +80 up.", "Band gap (vdW-DF2): none, so it is a metal. The density of states at the Fermi level, averaged over about 0.1 eV, is 0.78 per eV per atom."]}, "run_times": {"this_calculation": ["VASP, vdW-DF2 single point, 20 runs: from 37 s (6 atoms, 288 k-points, light settings) to 8.8 min (12 atoms, 256 k-points, spin-polarised) on 16 vCPUs, summing to 73 min.", "The learned potential PET-OMat, finite-difference Hessian to precondition DFT's relaxation, 4 runs: from 9 s (6 atoms) to 11 s (12 atoms) on 4 vCPUs (AMD EPYC), summing to 38 s.", "VASP, vdW-DF2 relaxation, 4 runs (spin-polarised): from 4.7 min (6 atoms, 252 k-points, 3 steps) to 32 min (12 atoms, 108 k-points, 7 steps) on 16 vCPUs, summing to 74 min.", "VASP, vdW-DF2 single point with band energies (12 atoms, 320 k-points, bands at 88 k-points, spin-polarised): 19 min on 16 vCPUs (AMD EPYC).", "Together these used 44 vCPU-hours."]}}